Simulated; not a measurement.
{"formula": "NH4CdBr3", "space_group": "Pnma", "property": "effective masses", "method": {"name": "r²SCAN+rVV10 without spin–orbit coupling or phonons, as the bare bands' conductivity masses, averaged over each edge's carriers at 300 K", "program": "The DFT code and BoltzTraP2 26.3.1", "known_error": "In our tests against HSE06 with spin–orbit coupling, r²SCAN's mean masses were 8% off for the electrons of 12 semiconductors and 13% off for the holes of nine, which were mostly too light."}, "notes": ["A carrier's mass is the harmonic mean over directions.", "The distance to the next band is the least at one k-point, among the states within 0.1 eV of the edge.", "Coordinates of k are in the reciprocal axes of the conventional cell.", "The remaining notes are on the crystal's structure and ground state.", "The gap in r²SCAN+rVV10 is typically 20 to 30% too narrow, by our tests."], "values": {"electron_mass_mₑ": 0.34, "electron_masses_by_direction_mₑ": {"along b": 0.29, "along a": 0.36, "along c": 0.38}, "electron_density_of_states_mass_mₑ": 0.33, "effective_density_of_conduction_states_at_300_K_per_cm3": 4.8e+18, "conduction_bottom_at": "Γ", "distance_to_the_next_conduction_band_eV": 0.56, "hole_mass_mₑ": 2.2, "hole_masses_by_direction_mₑ": {"along a": 1.3, "along b": 1.9, "along c": 16}, "hole_density_of_states_mass_mₑ": 5.5, "effective_density_of_valence_states_at_300_K_per_cm3": 3.2e+20, "valence_top_at": "near k = (0, 0.17, 0.5)", "distance_to_the_next_valence_band_eV": 0.0}, "structure": {"cell": {"a": 9.53, "b": 4.134, "c": 15.418}, "sites": [["N", "4c", 0.0512, 0.25, 0.1743], ["H", "4c", 0.0801, 0.25, 0.1104], ["H", "4c", 0.1381, 0.25, 0.2134], ["H", "8d", -0.011, 0.0517, 0.1868], ["Cd", "4c", 0.3372, 0.25, 0.9443], ["Br", "4c", 0.2198, 0.25, 0.7854], ["Br", "4c", 0.3321, 0.25, 0.5055], ["Br", "4c", 0.475, 0.25, 0.1047]], "relaxed_in": "r²SCAN+rVV10", "starting_structure": "a calculated one from the Materials Project"}, "ground_state": {"method": "r²SCAN+rVV10", "program": "dft", "energy_above_hull_meV_per_atom": 0, "magnetic_order": "none"}, "notes_on_the_results": {"notes": ["Two bands meet at the valence top."]}, "run_times": {"this_property": ["r²SCAN+rVV10 single point with band energies, 6 runs (36 atoms, 16 k-points): from 10 s (bands at 24 k-points) to 55 s (bands at 320 k-points) on 16 vCPUs (AMD EPYC), summing to 3.0 min.", "r²SCAN+rVV10 single point with band energies (36 atoms, 16 k-points, bands at 1 k-point): 14 s on 4 vCPUs (AMD EPYC).", "BoltzTraP2, band interpolation and Boltzmann transport (36 atoms, 15 bands, 487 irreducible k-points): 12 s on 4 vCPUs (AMD EPYC).", "Together these used 49 vCPU-minutes."]}}